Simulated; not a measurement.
{"formula": "Y3PtGa3Ge2", "space_group": "P-62m", "property": "orbital make-up of the electronic states", "method": {"name": "r²SCAN, with Löwdin's projections of the states", "program": "our DFT code", "known_error": "In our tests on 61 crystals, our DFT code and VASP agreed within 0.05 eV on a centre and 1 point on a share nine times in ten, but another choice of orbitals often changes a share by 10 to 60% of itself, and typically moves a centre by 0.1 eV, or by 0.3 for an early metal's d and 0.7 for a metal's p."}, "notes": ["Our DFT code projects the states on free atoms' orbitals, made orthogonal by Löwdin's method, and our own script averages over energy, so counts and shares are approximate.", "A shell's centre is the mean energy of the middle 80% of its filled states, over all its element's atoms, and its marks are the means around their 10% and 90% points. Its count includes its share of the bonds, so a formally empty shell has one too.", "Energies are from the Fermi level, and states are counted down to −12 eV, or −17 for Y 4d, Ga 4s, Ga 4p, Ge 4s and Ge 4p. A shell may have gaps between its marks, so its centre is a mean and needn't be a level. Weight in a distant band can pull a mark far out, and the centre too.", "Densities of states are of both spins, and are converged to about 5%, except beside narrow peaks and in dips. Those at the Fermi level are averaged over about 0.1 eV, so beside a steep edge they take in its tail.", "The rest of the states lies in shells that aren't named, such as most elements' outer s, or in no orbital, as between the atoms. Most metals' empty p shells aren't projected on, so their neighbours' counts and shares take in part of that weight.", "The d shell of Y is wide enough to take in part of the neighbours' states, so its weight in the filled states and at the Fermi level can be too high.", "These states are calculated without spin–orbit coupling, which would split Pt 5d."], "structure": {"cell": {"a": 7.002, "c": 4.206}, "sites": [["Y", "3f", 0.4122, 0, 0], ["Pt", "1a", 0, 0, 0], ["Ga", "3g", 0.7658, 0, 0.5], ["Ge", "2d", "1/3", "2/3", 0.5]], "relaxed_in": "r²SCAN", "starting_structure": "a calculated one from the Alexandria database"}, "values": {"filled_shells": {"Y 4d": {"electrons_per_atom": 2.1, "centre_eV": -2.98, "lower_mark_eV": -8.0, "upper_mark_eV": -0.4}, "Pt 5d": {"electrons_per_atom": 8.9, "centre_eV": -4.29, "lower_mark_eV": -5.7, "upper_mark_eV": -2.8}, "Ga 4s": {"electrons_per_atom": 1.1, "centre_eV": -7.15, "lower_mark_eV": -10.3, "upper_mark_eV": -2.2}, "Ga 4p": {"electrons_per_atom": 2.2, "centre_eV": -3.93, "lower_mark_eV": -8.8, "upper_mark_eV": -1.1}, "Ge 4s": {"electrons_per_atom": 1.3, "centre_eV": -9.16, "lower_mark_eV": -10.6, "upper_mark_eV": -4.8}, "Ge 4p": {"electrons_per_atom": 2.9, "centre_eV": -3.18, "lower_mark_eV": -6.4, "upper_mark_eV": -1.6}}, "states_at_the_fermi_level_per_eV_per_atom": 0.38, "mean_states_per_eV_per_atom_in_ranges_from_the_fermi_level": {"−1.5 to 0 eV": 0.28, "−0.3 to 0 eV": 0.43, "0 to 0.3 eV": 0.43, "0 to 1.5 eV": 0.58}, "shares_at_the_fermi_level_percent": {"Y 4d": 47, "Ga 4p": 20, "Pt 5d": 9, "Ga 4s": 8, "Ge 4p": 7, "Ge 4s": 4, "the rest": 5}, "states_at_the_fermi_level_per_eV_per_atom_of_its_element": {"Y 4d": 0.53, "Pt 5d": 0.32, "Ga 4s": 0.09, "Ga 4p": 0.23, "Ge 4s": 0.061, "Ge 4p": 0.12}}, "ground_state": {"method": "r²SCAN", "program": "our DFT code", "energy_above_hull_meV_per_atom": 12, "magnetic_order": "none"}, "notes_on_the_results": {"notes": ["Within 1.5 eV of the Fermi level the density of states, per eV and atom and averaged over about 0.1 eV, is highest (0.93) at +1.25 eV. Within 1.5 eV of the Fermi level it is lowest (0.13) at −0.90 eV."]}, "run_times": {"this_property": ["Our DFT code, r²SCAN single point with density of states (9 atoms, 324 k-points, 1,936-point k-mesh for the density of states): 22 s on 16 vCPUs (AMD EPYC)."]}}